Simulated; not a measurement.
{"formula": "Y2Sb2O", "space_group": "C2/m", "property": "orbital make-up of the electronic states", "method": {"name": "r²SCAN+rVV10, with Löwdin's projections of the states", "program": "our DFT code", "known_error": "In our tests on 61 crystals, our DFT code and VASP agreed within 0.05 eV on a centre and 1 point on a share nine times in ten, but another choice of orbitals often changes a share by 10 to 60% of itself, and typically moves a centre by 0.1 eV, or by 0.3 for an early metal's d and 0.7 for a metal's p."}, "notes": ["Our DFT code projects the states on free atoms' orbitals, made orthogonal by Löwdin's method, and our own script averages over energy, so counts and shares are approximate.", "A shell's centre is the mean energy of the middle 80% of its filled states, over all its element's atoms, and its marks are the means around their 10% and 90% points. Its count includes its share of the bonds, so a formally empty shell has one too.", "What a shell has below the lowest energy that is counted, as in the 2s bands of N, O and F, is left out, so its count can be short.", "Energies are from the Fermi level, and states are counted down to −12 eV, or −17 for Sb 5s. A shell may have gaps between its marks, so its centre is a mean and needn't be a level. Weight in a distant band can pull a mark far out, and the centre too.", "Densities of states are of both spins, and are converged to about 5%, except beside narrow peaks and in dips. Those at the Fermi level are averaged over about 0.1 eV, so beside a steep edge they take in its tail.", "The rest of the states lies in shells that aren't named, such as most elements' outer s, or in no orbital, as between the atoms. Most metals' empty p shells aren't projected on, so their neighbours' counts and shares take in part of that weight.", "The d shell of Y is wide enough to take in part of the neighbours' states, so its weight in the filled states and at the Fermi level can be too high.", "These states are calculated without spin–orbit coupling, which would split Sb 5p."], "structure": {"cell": {"a": 13.022, "b": 4.093, "c": 10.911, "beta": 122.6}, "sites": [["Y", "4i", 0.0267, 0, 0.1927], ["Y", "4i", 0.1986, 0, 0.5868], ["Sb", "4i", 0.3688, 0, 0.9381], ["Sb", "4i", 0.4539, 0, 0.346], ["O", "4i", 0.2097, 0, 0.3907]], "relaxed_in": "r²SCAN+rVV10", "starting_structure": "a calculated one from the Alexandria database"}, "values": {"filled_shells": {"Y 4d": {"electrons_per_atom": 1.8, "centre_eV": -3.73, "lower_mark_eV": -8.1, "upper_mark_eV": -1.1}, "Sb 5s": {"electrons_per_atom": 1.6, "centre_eV": -9.49, "lower_mark_eV": -10.9, "upper_mark_eV": -6.3}, "Sb 5p": {"electrons_per_atom": 3.6, "centre_eV": -2.68, "lower_mark_eV": -4.9, "upper_mark_eV": -1.2}, "O 2p": {"electrons_per_atom": 4.9, "centre_eV": -5.33, "lower_mark_eV": -6.0, "upper_mark_eV": -4.0}}, "states_at_the_fermi_level_per_eV_per_atom": 0.18, "mean_states_per_eV_per_atom_in_ranges_from_the_fermi_level": {"−1.5 to 0 eV": 0.25, "−0.3 to 0 eV": 0.12, "0 to 0.3 eV": 0.27, "0 to 1.5 eV": 0.33}, "shares_at_the_fermi_level_percent": {"Sb 5p": 46, "Y 4d": 44, "Sb 5s": 4, "O 2p": 2, "the rest": 5}, "states_at_the_fermi_level_per_eV_per_atom_of_its_element": {"Y 4d": 0.2, "Sb 5s": 0.016, "Sb 5p": 0.2, "O 2p": 0.014}}, "ground_state": {"method": "r²SCAN+rVV10", "program": "our DFT code", "energy_above_hull_meV_per_atom": 87, "magnetic_order": "none"}, "notes_on_the_results": {"notes": ["Within 1.5 eV of the Fermi level the density of states, per eV and atom and averaged over about 0.1 eV, is highest (0.57) at −1.30 eV. Within 1.5 eV of the Fermi level it is lowest (0.11) at −0.20 eV."]}, "run_times": {"this_property": ["Our DFT code, r²SCAN+rVV10 single point with density of states (10 atoms, 9×9×9 k-mesh, 17×17×17 k-mesh for the density of states): 90 s on 16 vCPUs (AMD EPYC)."]}}